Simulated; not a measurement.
{"formula": "Sc6RuPd5", "space_group": "Cmmm", "property": "optical response and colour of a metal", "method": {"name": "r²SCAN", "program": "dft", "known_error": "In our tests on 21 metals, its reflectance near 633 nm missed the measured one by 4 percentage points in the median, but by 19 to 28 in copper, TiN and AuAl₂, and in an earlier test by 38 in VN."}, "notes": ["The spectrum is that of independent particles, without local fields or spin–orbit coupling. The free electrons' damping isn't calculated, but taken as 0.1 eV. The transitions between bands are smeared by 0.1 eV, and their lifetimes, which would smooth peaks and dips, are left out.", "A reflectance is a flat surface's at normal incidence, and the colour is that of its mirror reflection in daylight. They and ε are means over polarisations. The film is free-standing and has that mean ε, and the sunlight is AM1.5G. The sphere is far smaller than the wavelength, and a value for a range is a mean over photon energy. The dip is the lowest clear local minimum from 390 to 750 nm, and its place is only rough.", "The lowest plasmon is taken as the first energy at which ε₁ rises through zero with an ε₂ under 2, or under 5 if that zero is sharp. The strongest peak of energy loss can lie far higher. Over 8 eV ε₁ often grazes zero, so the plasmon can be many eV wide, and another zero could have counted. Its energy hasn't been tested against measurement."], "structure": {"cell": {"a": 4.639, "b": 13.903, "c": 6.533}, "sites": [["Sc", "4k", 0, 0, 0.2438], ["Sc", "8n", 0, 0.3363, 0.2471], ["Ru", "2b", 0.5, 0, 0], ["Pd", "2c", 0.5, 0, 0.5], ["Pd", "4i", 0, 0.1672, 0], ["Pd", "4j", 0, 0.1681, 0.5]], "relaxed_in": "r²SCAN", "starting_structure": "a calculated one from the Alexandria database"}, "values": {"unscreened_plasma_energy_of_free_electrons_eV": 5.32, "least_unscreened_plasma_energy_over_polarisations_eV": 5.14, "polarisation_of_plasmon_and_onset": "none, as they are those of the mean ε", "lowest_plasmon_eV": 11.07, "interband_onset_eV": null, "reflectance_percent": {"450 nm": 34, "550 nm": 40, "633 nm": 49, "650 nm": 51}, "permittivity_at_633_nm": {"ε1": -3.3, "ε2": 8.5}, "dip_in_reflectance": {"wavelength_nm": 400, "reflectance_percent": 29}, "interband_ε2": {"0.5 eV": 63, "0.75 eV": 34, "1 eV": 17, "1.25 eV": 10, "1.5 eV": 7.8, "2 eV": 7.9, "3 eV": 6.6, "5 eV": 13}, "plasmonic_quality_−ε1/ε2_at_633_nm": 0.38, "colour_CIELAB": {"L*": 70, "a*": 4, "b*": 8, "C*": 9}, "sunlight_absorbed_by_an_opaque_piece_percent": 39, "daylight_through_a_10_nm_film_percent": 46, "width_of_hyperbolic_range_eV": 0.0, "absorption_of_a_small_sphere_in_water_um2_per_um3": {"400 to 700 nm": 26, "700 to 1350 nm": 7.7}, "mean_interband_ε2_from_800_to_2500_nm": 22}, "ground_state": {"method": "r²SCAN", "program": "dft", "energy_above_hull_meV_per_atom": 11, "magnetic_order": "none"}, "notes_on_the_results": {"notes": ["The free electrons' plasma energy is 5.32 eV (5.5 along a, 5.3 along b and 5.1 along c). The mean ε₁ first rises through zero at 2.30 eV, but with an ε₂ of 8.4 that is too damped to count as a plasmon. The lowest zero that is sharp, or has little loss, is the plasmon at 11.07 eV.", "Up to 8 eV, the mean ε₂ of the transitions between bands has a local peak of 15 at 4.7 eV. It is already over 1 at 0.3 eV, the lowest energy that is looked at, so no onset is given. A clear window, in which it stays under 1 just above the plasmon, is looked for only where the plasmon lies under 5 eV.", "Between 0.5 and 5 eV, a small sphere of it in water absorbs with its most prominent peak at 2.76 eV, where its cross-section for each volume is 28 μm² per μm³ and ε is 0.69 + 7.3i for the polarisation that absorbs most. By 5 eV that cross-section has risen further, to 41. The sphere's plasmon needs ε₁ near −3.5 and a small ε₂.", "From 2.51 eV to 2.60 eV, ε₁ is negative for one polarisation and positive for another. But to count as hyperbolic it has to be larger in size than ε₂ in both, and no such range is 0.05 eV wide. Within that stretch it comes nearest at 2.56 eV, where ε is 0.66 + 8.0i along a, 0.73 + 7.8i along b and −0.05 + 8.6i along c."]}, "run_times": {"this_property": ["r²SCAN single point with independent-particle optics (12 atoms, 320 k-points, 80-point k-mesh for the optics, 211 bands, k·p interpolation between the k-points): 2.6 min on 4 vCPUs (AMD EPYC)."]}}